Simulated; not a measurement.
{"formula": "K2Mn(SO4)F3", "space_group": "P2_1/c", "property": "effective masses", "method": {"name": "r²SCAN+U without spin–orbit coupling or phonons, as the bare bands' conductivity masses, averaged over each edge's carriers at 300 K", "program": "The DFT code and BoltzTraP2 26.3.1"}, "notes": ["A carrier's mass is the harmonic mean over directions.", "The distance to the next band is the least at one k-point, among the states within 0.1 eV of the edge.", "A density-of-states mass is that of one band with both spins which would hold as many carriers.", "The moments are held in their order, which a real crystal may have lost at 300 K. Another order, even of nearly the same energy, can halve or double a heavy mass.", "Values are capped at 50 mₑ. A heavier mass is only rough, and the interpolation's noise can make it far too light.", "These masses can depend strongly on the U, and with the same U two codes differed by a quarter in one of our tests. Real carriers in such a crystal may hop as small polarons, which are left out.", "Coordinates of k are in the reciprocal axes of the conventional cell.", "The remaining notes are on the crystal's structure and ground state.", "In our tests on oxides, the gap in r²SCAN with a U missed measured ones by 0.5 eV on average, and was about as often too wide as too narrow.", "r²SCAN+U can choose the wrong magnetic order, or give one to a crystal that really has none."], "caution": "Some of these results are doubtful; see the notes after them.", "structure": {"cell": {"a": 7.238, "b": 10.766, "c": 8.488, "beta": 92.47}, "sites": [["K", "4e", 0.1892, 0.1913, 0.3285], ["K", "4e", 0.3053, 0.6914, 0.8264], ["Mn", "2a", 0, 0, 0], ["Mn", "2b", 0.5, 0, 0], ["S", "4e", 0.2505, 0.0009, 0.6871], ["O", "4e", 0.1099, 0.063, 0.7836], ["O", "4e", 0.1673, 0.6, 0.0939], ["O", "4e", 0.3423, 0.0942, 0.5935], ["O", "4e", 0.3926, 0.5605, 0.3004], ["F", "4e", 0.0276, 0.6629, 0.4462], ["F", "4e", 0.2388, 0.4984, 0.6109], ["F", "4e", 0.4769, 0.1629, 0.938]], "relaxed_in": "r²SCAN+U (U = 1.7 eV on Mn)", "starting_structure": "a calculated one from the Materials Project"}, "values": {"electron_mass_mₑ": 28, "electron_masses_by_direction_mₑ": {"along a": 13, "along b": "over 50", "normal to the ab plane": "over 50"}, "electron_density_of_states_mass_mₑ": 8.2, "effective_density_of_conduction_states_at_300_K_per_cm3": 5.9e+20, "conduction_bottom_at": "Γ", "distance_to_the_next_conduction_band_of_its_spin_eV": 0.0, "distance_to_the_conduction_bottom_of_the_other_spin_eV": 0.08, "hole_mass_mₑ": 7.0, "hole_masses_by_direction_mₑ": {"at 19° from a": 2.9, "at 19° from the normal to the ab plane": 13, "along b": "over 50"}, "hole_density_of_states_mass_mₑ": 5.3, "effective_density_of_valence_states_at_300_K_per_cm3": 3.1e+20, "valence_top_at": "zone-boundary point k = (0.5, 0, 0)", "distance_to_the_next_valence_band_of_its_spin_eV": 0.0, "distance_to_the_valence_top_of_the_other_spin_eV": 0.38}, "ground_state": {"method": "r²SCAN+U", "program": "dft", "energy_above_hull_meV_per_atom": 0, "magnetic_order": "ferrimagnetic"}, "notes_on_the_results": {"notes": ["Electrons, whose edge lies at Γ: 12.9 mₑ along a, 54 along b and 97 normal to the ab plane, with a harmonic mean of 28.2. Their density-of-states mass, that of one band with both spins which would hold as many carriers as all their valleys do, is 8.17 mₑ. At the edge's own wavevector, the next band of its spin lies 0.05 eV higher. Among the states within 0.1 eV of the edge, that vertical distance falls to zero. The other spin's edge lies about 0.08 eV higher.", "Holes, whose edge lies at the zone-boundary point k = (0.5, 0, 0): 2.88 mₑ at 19° from a, 12.9 at 19° from the normal to the ab plane and 220 along b, with a harmonic mean of 6.99. Their density-of-states mass, that of one band with both spins which would hold as many carriers as all their valleys do, is 5.32 mₑ. At the edge's own wavevector, the next band of its spin lies 0.02 eV lower. Among the states within 0.1 eV of the edge, that vertical distance falls to zero. The other spin's edge lies about 0.38 eV lower.", "The gap of these bands, 1.91 eV, is well under HSE06's, 3.53, but HSE06 can overstate the gaps of such compounds, so either may be the nearer.", "The remaining notes are on the crystal's structure and ground state.", "Its opposed Mn moments are equal, as in an antiferromagnet, and it counts as ferrimagnetic only because no symmetry relates their sites."], "on_the_method": {"known_error": "We have no test on magnets or on bands as narrow as its electrons' and holes', whose masses depend strongly on the functional and the U, and whose real carriers often hop as small polarons."}}, "run_times": {"this_property": ["r²SCAN+U single point with band energies, 4 runs (44 atoms, 60 k-points, spin-polarised): from 63 s (bands at 32 k-points) to 3.5 min (bands at 320 k-points) on 16 vCPUs (AMD EPYC), summing to 11 min.", "BoltzTraP2, band interpolation and Boltzmann transport (44 atoms, 8 bands, 146 irreducible k-points): 3 s on 4 vCPUs (AMD EPYC).", "Together these used 2.8 vCPU-hours."]}}